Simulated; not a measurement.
{"formula": "Na3LuSi2O7", "space_group": "P6_3/m", "property": "spin–orbit splittings at the band edges", "method": {"name": "r²SCAN with spin–orbit coupling", "program": "dft", "known_error": "In our tests on 11 semiconductors with no atom heavier than tellurium, r²SCAN's split-off energies were typically 5% under the measured ones (in Carrier and Wei, arXiv:cond-mat/0403409), while its gaps are usually too narrow, and its spin splittings have had only one test against measurement (Sakano et al., arXiv:1205.3005)."}, "notes": ["The bands, and so the gap, were made self-consistent with spin–orbit coupling, with no atom moved.", "The crystal has an inversion, which with time reversal keeps every level twofold, so no band's spins are split.", "r²SCAN puts lutetium's filled 4f level too high, so it may form the valence top here or mix into it, where a real crystal's doesn't.", "The remaining notes are on the crystal's structure and ground state.", "The gap in r²SCAN is typically 20 to 30% too narrow, by our tests."], "values": {"r²SCAN_gap_without_the_coupling_eV": 4.5, "r²SCAN_gap_with_the_coupling_eV": 4.36, "valence_top_at": "Γ", "conduction_bottom_at": "Γ", "valence_spin_splitting_meV": 0, "valence_spin_splitting_coefficient_α_eV_Å": 0, "conduction_spin_splitting_meV": 0, "conduction_spin_splitting_coefficient_α_eV_Å": 0}, "structure": {"cell": {"a": 9.35, "c": 13.639}, "sites": [["Na", "2b", 0, 0, 0], ["Na", "2c", "1/3", "2/3", 0.25], ["Na", "2d", "2/3", "1/3", 0.25], ["Na", "12i", 0.0155, 0.3316, 0.0883], ["Lu", "2a", 0, 0, 0.25], ["Lu", "4f", "1/3", "2/3", 0.0188], ["Si", "12i", 0.0185, 0.3465, 0.6403], ["O", "6h", 0.421, 0.3203, 0.25], ["O", "12i", 0.0474, 0.8501, 0.1404], ["O", "12i", 0.1268, 0.6117, 0.1199], ["O", "12i", 0.1715, 0.4417, 0.5642]], "relaxed_in": "r²SCAN", "starting_structure": "a measured one from the Crystallography Open Database"}, "ground_state": {"method": "r²SCAN", "program": "dft", "energy_above_hull_meV_per_atom": 9, "magnetic_order": "none"}, "notes_on_the_results": {"notes": ["Without the coupling, neither edge is a threefold level that lies clear of the other bands, so no split-off energy is given."]}, "run_times": {"this_property": ["r²SCAN+SOC single point with band energies (78 atoms, 18 k-points, with a search for the band edges over many further k-points): 3.5 min on 16 vCPUs (Intel Xeon)."]}}